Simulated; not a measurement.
{"material": "Pt2Te3", "space_group": "R-3m (166)", "method": "Plane-wave PAW DFT in our DFT code, on a perfect, fully ordered crystal, which may really be disordered, or stable only at another pressure or temperature. The main method, r²SCAN, relaxed it at 0 K within its space group, and searched its primitive cell for a lower electronic or magnetic state. Its Fermi surface is in r²SCAN, PBEsol, LAK (the meta-GGA of Lebeda, Aschebrock and Kümmel), HSE06 and r²SCAN with spin–orbit coupling, all from that structure and any moments, with no further search. Spin–orbit coupling is left out unless it's named. The interpolated bands were cut into sheets at a row of energies, for a thermal mean at 295 K, and Chambers's formula was summed over the electrons' semiclassical orbits on them, without magnetic breakdown. Except in any section on phonons, the scattering isn't calculated. Every state is assumed to have either the same mean free path λ or the same relaxation time, whose size then cancels from the weak-field Hall coefficient. In r²SCAN with spin–orbit coupling the sheets are the program's coarser ones, since the run with the usual ones failed. The Hall tensors for assumed scattering in r²SCAN with spin–orbit coupling, at 295 K, and any bands' parts of them, come instead from further runs, in which our own code summed the weak-field limit of Chambers's formula over the sheets' triangles, with no orbits. Those sheets were cut at the usual accuracy.", "definitions": "The Hall tensor R is that of E = (R B) × J, and is negative for electrons. Its mean is a third of its trace. The Hall density is 1/|eR|, from that mean, and counts the carriers only for a single round pocket. ρλ is the resistivity times an equal path, and its mean is that of the mean conductivity. The Hall mobility is the size of the mean R over the mean resistivity, so in an anisotropic metal it mixes directions. It's left out where the anisotropy is extreme, or puts it above the mobility for every choice of axes. The ballistic conductance is per area of the named plane. x lies along a, y in the plane of a and b, and z at right angles to both.", "tests": "Our tests, as shares of a Hall tensor's largest component (or of 0.5e-10 m³/C, if that is more), for assumed scattering: in the main method, finer meshes and sheets moved about 4,000 metals' tensors at 0 K by a median 0.3%, about one in 100 by over 10%, and the worst by 56%. Our own sum over the triangles stands in for the orbits where the usual sheets failed, where ρλ differs over tenfold between directions, or where the tensors at 0 and 295 K lie very far apart. In PBEsol, VASP with BoltzTraP2 repeated 131 cells of up to 8 atoms within a median 2.5% for equal paths and 5% for equal times, though a tenth were over about 20% off, and the worst 73%. The finer settings moved the mean transverse magnetoresistance at 100 T nm by a median 0.3% of itself and up to 20%, where it's over 0.001%. HSE06's k-mesh is twice as coarse as the others', and neither it nor the phonons' meshes were tested.", "lab_check": "Our Hall coefficients missed their lab check, which was fixed beforehand for equal paths. In 15 nonmagnetic compounds at room temperature, two of them silicides and none an aluminide, the main method's differed from the measured ones by a median 59%, with one sign wrong, and 5 of 14 elements' signs were wrong too. For equal times the compounds' differed by 57%, with no sign wrong. With the phonons' own scattering they differed by 39%, with no sign wrong, in the 14 that gave a value. Most of the measurements are of films or were read off figures, and three doubtful ones were left out. Other studies of three of our worst misses, which we looked for only afterwards, differ from those used by up to tenfold and lie nearer to ours, so these figures may overstate our errors up to twofold.", "series": ["The Pt–Te system: Hall coefficients"], "doubts": ["Dispersion may matter to its structure, and was left out, so any weakly bound layers or chains may lie too far apart.", "Some of these results are doubtful; see the notes after them."], "with_the_phonons'_scattering": "Its phonons weren't calculated, so its stability is unchecked too.", "Hall_coefficient_at_295_K_for_assumed_scattering_1e-10_m3_C": {"r²SCAN": {"equal_mean_free_paths": {"field along a": 5.8, "field along c": 7.39, "mean": 6.33}, "equal_relaxation_times": {"field along a": 7.55, "field along c": 8.55, "mean": 7.89}}, "PBEsol": {"equal_mean_free_paths": {"field along a": 2.92, "field along c": 7.31, "mean": 4.38}, "equal_relaxation_times": {"field along a": 3.62, "field along c": 7.38, "mean": 4.87}}, "LAK": {"equal_mean_free_paths": {"field along a": 7.59, "field along c": 7.65, "mean": 7.61}, "equal_relaxation_times": {"field along a": 9.46, "field along c": 9.02, "mean": 9.31}}, "HSE06": {"equal_mean_free_paths": {"field along a": 8.77, "field along c": 7.53, "mean": 8.36}, "equal_relaxation_times": {"field along a": 9.94, "field along c": 8.45, "mean": 9.44}}, "r²SCAN with spin–orbit coupling": {"equal_mean_free_paths": {"field along a": 6.41, "field along c": 7.59, "mean": 6.8}, "equal_relaxation_times": {"field along a": 8.35, "field along c": 9.24, "mean": 8.65}}}, "its_mean_for_equal_paths": {"sign": "All 5 methods with a value have it positive, though they share that assumption.", "range_across_methods_1e-10_m3_C": 3.98, "as_percent_of_their_mean_size": 59.0}, "from_that_mean": {"r²SCAN": {"sign": "as of holes", "Hall_density_1e22_per_cm3": 0.986, "Hall_density_per_atom": 0.245, "Hall_mobility_for_each_nm_of_path_cm2_V_s": 2.08}, "PBEsol": {"sign": "as of holes", "Hall_density_1e22_per_cm3": 1.42, "Hall_density_per_atom": 0.355, "Hall_mobility_for_each_nm_of_path_cm2_V_s": 1.57}, "LAK": {"sign": "as of holes", "Hall_density_1e22_per_cm3": 0.82, "Hall_density_per_atom": 0.204, "Hall_mobility_for_each_nm_of_path_cm2_V_s": 2.39}, "HSE06": {"sign": "as of holes", "Hall_density_1e22_per_cm3": 0.747, "Hall_density_per_atom": 0.186, "Hall_mobility_for_each_nm_of_path_cm2_V_s": 2.61}, "r²SCAN with spin–orbit coupling": {"sign": "as of holes", "Hall_density_1e22_per_cm3": 0.917, "Hall_density_per_atom": 0.228, "Hall_mobility_for_each_nm_of_path_cm2_V_s": 2.13}}, "by_band_in_r²SCAN_for_equal_paths": {"about": "The bands near the Fermi level, upwards in energy, but for those with next to no part. Two that a screw axis sticks together on a face of the zone count as one.", "bands": [{"percent_of_the_conductivity": 4.2, "part_of_the_mean_Hall_coefficient_1e-10_m3_C": 2.58}, {"percent_of_the_conductivity": 12.6, "part_of_the_mean_Hall_coefficient_1e-10_m3_C": 1.07}, {"percent_of_the_conductivity": 18.3, "part_of_the_mean_Hall_coefficient_1e-10_m3_C": 0.719}, {"percent_of_the_conductivity": 21.6, "part_of_the_mean_Hall_coefficient_1e-10_m3_C": 1.03}, {"percent_of_the_conductivity": 43.3, "part_of_the_mean_Hall_coefficient_1e-10_m3_C": 0.942}]}, "magnetoresistance": {"about": "The rise of the resistivity in a field, in % and to no finer than 0.001, for equal paths. It depends only on the field times the path. A mean is over fields and currents along x, y and z. These values have no lab check.", "transverse_mean": {"r²SCAN": {"100 T nm": 2.2, "1000 T nm": 71.0}, "PBEsol": {"100 T nm": 2.5, "1000 T nm": 68.0}, "LAK": {"100 T nm": 2.0, "1000 T nm": 71.0}, "HSE06": {"100 T nm": 2.0, "1000 T nm": 71.0}, "r²SCAN with spin–orbit coupling": {"100 T nm": 2.0, "1000 T nm": 73.0}}, "longitudinal_mean": {"r²SCAN": {"100 T nm": 2.5, "1000 T nm": 65.0}, "PBEsol": {"100 T nm": 2.5, "1000 T nm": 60.0}, "LAK": {"100 T nm": 2.5, "1000 T nm": 63.0}, "HSE06": {"100 T nm": 2.5, "1000 T nm": 59.0}, "r²SCAN with spin–orbit coupling": {"100 T nm": 2.7, "1000 T nm": 78.0}}, "in_r²SCAN_at_100_T_nm": {"field along x": {"current along x": 0.86, "current along y": 0.79, "current along z": 3.8}, "field along y": {"current along x": 0.79, "current along y": 0.85, "current along z": 3.8}, "field along z": {"current along x": 2.0, "current along y": 2.0, "current along z": 5.9}}}, "Fermi_surface": {"r²SCAN": {"rho_lambda_1e-16_ohm_m2": {"along a": 23.3, "along c": 78.7, "mean": 30.5}, "mean_speed_1e5_m_s": 6.21, "ballistic_conductance_1e15_S_m2": {"(0001)": 0.145, "(10-10)": 0.292, "(11-20)": 0.288, "(10-11)": 0.293}}, "PBEsol": {"rho_lambda_1e-16_ohm_m2": {"along a": 22.1, "along c": 57.9, "mean": 27.9}, "mean_speed_1e5_m_s": 6.1, "ballistic_conductance_1e15_S_m2": {"(0001)": 0.179, "(10-10)": 0.312, "(11-20)": 0.309, "(10-11)": 0.313}}, "LAK": {"rho_lambda_1e-16_ohm_m2": {"along a": 23.9, "along c": 93.8, "mean": 31.9}, "mean_speed_1e5_m_s": 6.24, "ballistic_conductance_1e15_S_m2": {"(0001)": 0.128, "(10-10)": 0.282, "(11-20)": 0.278, "(10-11)": 0.283}}, "HSE06": {"rho_lambda_1e-16_ohm_m2": {"along a": 23.9, "along c": 99.8, "mean": 32.0}, "mean_speed_1e5_m_s": 6.97, "ballistic_conductance_1e15_S_m2": {"(0001)": 0.123, "(10-10)": 0.282, "(11-20)": 0.277, "(10-11)": 0.283}}, "r²SCAN with spin–orbit coupling": {"rho_lambda_1e-16_ohm_m2": {"along a": 23.7, "along c": 107.0, "mean": 32.0}, "mean_speed_1e5_m_s": 5.79, "ballistic_conductance_1e15_S_m2": {"(0001)": 0.119, "(10-10)": 0.284, "(11-20)": 0.279, "(10-11)": 0.285}}}, "at_0_K": {"Hall_coefficient_1e-10_m3_C": {"r²SCAN": {"equal_mean_free_paths": {"field along a": 5.33, "field along c": 7.13, "mean": 5.93}, "equal_relaxation_times": {"field along a": 8.17, "field along c": 8.8, "mean": 8.38}}}, "largest_change_of_a_component_with_finer_meshes_and_sheets_in_r²SCAN": {"equal_mean_free_paths": {"1e-10_m3_C": 0.046, "percent_of_the_largest_component": 0.6}, "equal_relaxation_times": {"1e-10_m3_C": 0.053, "percent_of_the_largest_component": 0.6}}}, "copper_calculated_likewise": {"Hall_coefficient_at_295_K_1e-10_m3_C": {"with_the_phonons'_scattering": {"r²SCAN": -0.399, "PBEsol": -0.389, "RPBE": -0.477}, "equal_mean_free_paths": {"r²SCAN": -0.357, "PBEsol": -0.358, "LAK": -0.35, "HSE06": -0.375}, "equal_relaxation_times": {"r²SCAN": -0.452, "PBEsol": -0.453, "LAK": -0.444, "HSE06": -0.472}}, "transverse_magnetoresistance_at_100_T_nm_percent": {"r²SCAN": 0.027, "PBEsol": 0.027, "LAK": 0.027, "HSE06": 0.028}}, "structure_in_r²SCAN": {"conventional_cell": {"lengths_A": [4.0204, 4.0204, 53.3599], "angles_deg": [90.0, 90.0, 120.0]}, "primitive_vectors_A": [[2.0102, 1.1606, 17.7866], [-2.0102, 1.1606, 17.7866], [0.0, -2.3212, 17.7866]], "fractional_sites": [["Pt", 0.0519, 0.0519, 0.0519], ["Pt", 0.9481, 0.9481, 0.9481], ["Pt", 0.1529, 0.1529, 0.1529], ["Pt", 0.8471, 0.8471, 0.8471], ["Te", 0.2554, 0.2554, 0.2554], ["Te", 0.7446, 0.7446, 0.7446], ["Te", 0.3597, 0.3597, 0.3597], ["Te", 0.6403, 0.6403, 0.6403], ["Te", 0.4636, 0.4636, 0.4636], ["Te", 0.5364, 0.5364, 0.5364]]}, "notes_on_the_results": {"doubts": ["In HSE06 the program warned of a possible lower state, with a gap or unpaired spins, though true metals can get that warning too. None was searched for.", "In r²SCAN its ρλ differs 3.4-fold between directions, so a polycrystal's Hall coefficient can lie far from this mean."]}, "run_times": ["r²SCAN relaxation of the crystal, with a search for lower electronic states, in our DFT code (10 atoms): 1,656 s on 32 vCPUs (Intel Xeon).", "r²SCAN Fermi sheets at 295 K, with their orbits in a magnetic field, in our DFT code (10 atoms): 140 s on 16 vCPUs (AMD EPYC).", "r²SCAN Fermi sheets at 0 K, with their orbits in a magnetic field, in our DFT code, 2 runs (10 atoms): 70 to 182 s each on 16 vCPUs (AMD EPYC).", "PBEsol Fermi sheets at 295 K, with their orbits in a magnetic field, in our DFT code (10 atoms): 133 s on 16 vCPUs (AMD EPYC).", "LAK Fermi sheets at 295 K, with their orbits in a magnetic field, in our DFT code (10 atoms): 118 s on 16 vCPUs (AMD EPYC).", "HSE06 Fermi sheets at 295 K, with their orbits in a magnetic field, in our DFT code (10 atoms): 368 s on 16 vCPUs (Intel Xeon).", "r²SCAN with spin–orbit coupling Fermi sheets at 295 K, with their orbits in a magnetic field, in our DFT code, in which at least one calculation stopped for want of memory, 2 runs: 169 to 326 s each on 16 vCPUs (AMD EPYC, Intel Xeon).", "r²SCAN with spin–orbit coupling Fermi sheets at 295 K, with their orbits in a magnetic field, in our DFT code (10 atoms): 158 s on 32 vCPUs (AMD EPYC 9755).", "r²SCAN with spin–orbit coupling Fermi sheets at 295 K, for the sum over their triangles, in our DFT code, in which at least one calculation stopped for want of memory, 2 runs: 375 to 509 s each on 16 vCPUs (Intel Xeon).", "r²SCAN with spin–orbit coupling Fermi sheets at 295 K, for the sum over their triangles, in our DFT code, 2 runs (10 atoms): 193 to 802 s each on 32 vCPUs (AMD EPYC).", "r²SCAN with spin–orbit coupling Fermi sheets at 295 K, for the sum over their triangles, in our DFT code, in which at least one calculation stopped for want of memory (10 atoms): 499 s on 32 vCPUs (Intel Xeon)."]}